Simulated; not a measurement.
{"formula": "BaNb2O6", "space_group": "C2/m", "property": "spin–orbit splittings at the band edges", "method": {"name": "r²SCAN with spin–orbit coupling", "program": "dft", "known_error": "In our tests on 11 semiconductors with no atom heavier than tellurium, r²SCAN's split-off energies were typically 5% under the measured ones (in Carrier and Wei, arXiv:cond-mat/0403409), while its gaps are usually too narrow, and its spin splittings have had only one test against measurement (Sakano et al., arXiv:1205.3005)."}, "notes": ["The bands, and so the gap, were made self-consistent with spin–orbit coupling, with no atom moved.", "The crystal has an inversion, which with time reversal keeps every level twofold, so no band's spins are split.", "Coordinates of k are in the reciprocal axes of the conventional cell.", "The remaining notes are on the crystal's structure and ground state.", "In a wide-gap oxide of Ti, V, Nb, Ta, Mo or W, the gap in r²SCAN is typically 0 to 15% below the measured edge of absorption, by our tests."], "structure": {"cell": {"a": 9.911, "b": 3.91, "c": 7.852, "beta": 111.84}, "sites": [["Ba", "2a", 0, 0, 0], ["Nb", "4i", 0.1745, 0, 0.6141], ["O", "4i", 0.0081, 0, 0.6655], ["O", "4i", 0.3022, 0, 0.4371], ["O", "4i", 0.3103, 0, 0.8448]], "relaxed_in": "r²SCAN", "starting_structure": "a calculated one from the Alexandria database"}, "values": {"r²SCAN_gap_without_the_coupling_eV": 3.94, "r²SCAN_gap_with_the_coupling_eV": 3.93, "valence_top_at": "zone-boundary point k = (0.5, 0.5, 0)", "conduction_bottom_at": "zone-boundary point k = (1, 0, 0)", "valence_spin_splitting_meV": 0, "valence_spin_splitting_coefficient_α_eV_Å": 0, "conduction_spin_splitting_meV": 0, "conduction_spin_splitting_coefficient_α_eV_Å": 0}, "measured": ["Measured on BaNb2O6 (C2221): band gap 3.77 eV (powder, diffuse reflectance)."], "ground_state": {"method": "r²SCAN", "program": "dft", "energy_above_hull_meV_per_atom": 37, "magnetic_order": "none"}, "notes_on_the_results": {"notes": ["Without the coupling, neither edge is a threefold level that lies clear of the other bands, so no split-off energy is given.", "The remaining notes are on the crystal's structure and ground state.", "The crystal lies 37 meV per atom above another structure of this formula, a measured one (COD 1534920) in space group P2_1/c."]}, "run_times": {"this_property": ["r²SCAN+SOC single point with band energies (9 atoms, 72 k-points, with a search for the band edges over many further k-points): 10 s on 16 vCPUs (AMD EPYC)."]}}